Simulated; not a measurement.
{"formula": "BaPt(AsO4)2", "space_group": "P-3", "property": "refractive index and optical absorption", "method": {"name": "r²SCAN by independent particles, moved to HSE06's gap, without excitons, local fields, phonons or spin–orbit coupling", "program": "dft", "known_error": "In our tests on 54 crystals with direct gaps over 1.2 eV, it missed the refractive index measured below the gap by 3% on average, while Abbe numbers were about a quarter too high, and absorption near the edge was often only half the measured."}, "notes": ["If p, d or f levels of Pt form a band edge, spin–orbit coupling mixes them, which can brighten a weak or forbidden transition, though not one that parity forbids, and can shrink the spread between polarisations.", "If this gap lies between the filled and the empty d levels of Pt, excitations within that shell can absorb light far below it.", "The onsets share the error of HSE06's gap. We have no test on such crystals, and in our tests on nine compounds of Pd, Pt or Ir without moments, none an oxide, fluoride or chloride, HSE06 missed the measured gap by 0.3 eV on average, either way.", "Coordinates of k are in the reciprocal axes of the conventional cell.", "The remaining notes are on the crystal's structure and ground state.", "In our tests on compounds of Rh, Ir, Pd, Pt or Au with oxygen or a halogen, the gap in r²SCAN was typically 30 to 50% narrower than HSE06's, which may itself be too wide."], "values": {"refractive_index_at_long_wavelengths": 1.96, "electronic_permittivity": 3.82, "refractive_index_at_589_nm": 2.0, "refractive_index_at_589_nm_by_polarisation": {"across c": 1.99, "along c": 2.01}, "birefringence_at_long_wavelengths": 0.019, "birefringence_at_589_nm": 0.02, "abbe_number": 29, "onset_of_direct_absorption_at_1_per_μm_eV": 4.46, "onset_above_band_gap_eV": 0.19, "onset_of_direct_absorption_at_10_per_μm_eV": 4.67, "direct_absorption_at_589_nm_per_μm": 0, "efficiency_of_an_ideal_solar_cell_0.5_μm_thick_by_direct_absorption_percent": 0.0}, "structure": {"cell": {"a": 4.941, "c": 7.956}, "sites": [["Ba", "1a", 0, 0, 0], ["Pt", "1b", 0, 0, 0.5], ["As", "2d", "1/3", "2/3", 0.2858], ["O", "2d", "1/3", "2/3", 0.0766], ["O", "6g", 0.0133, 0.3212, 0.3432]], "relaxed_in": "r²SCAN", "starting_structure": "a calculated one from the Alexandria database"}, "ground_state": {"method": "r²SCAN", "program": "dft", "energy_above_hull_meV_per_atom": 26, "magnetic_order": "none"}, "notes_on_the_results": {"notes": ["Every transition is moved up by 1.40 eV, which makes the least direct gap 4.31 eV, as in HSE06. The band gap in HSE06 is 4.27 eV, and without phonons nothing is absorbed between the two.", "The transition across r²SCAN's least direct gap, at a point near k = (0.23, 0.16, 0.45), is forbidden or nearly so: its Kane energy 2|p|²/m is under 0.01 eV. The first transition at that point whose mean Kane energy is 1 eV or more lies 2.11 eV higher.", "Some polarisation reaches 1 per μm at 4.45 eV, and at 4.54 eV all of them do, a spread of 0.08 eV. By axis, it is first reached at 4.45 eV across c and 4.54 eV along c.", "Up to 11 eV, the mean ε₂, smoothed by 0.1 eV, has 5 peaks, of which the lowest in energy and the most prominent are 1.3 at 4.8 eV, 3.7 at 5.7 eV, 4.9 at 7.1 eV and 3.4 at 10.2 eV."]}, "run_times": {"this_property": ["HSE06 single point with band energies (12 atoms, 75 k-points, bands at 6 k-points): 17 s on 16 vCPUs (AMD EPYC).", "r²SCAN single point with independent-particle optics (12 atoms, 150 k-points, 75-point k-mesh for the optics, 100 bands, k·p interpolation between the k-points): 43 s on 4 vCPUs (AMD EPYC).", "r²SCAN single point with independent-particle optics (12 atoms, 150 k-points, 1 k-point for the optics, 30 empty bands): 17 s on 4 vCPUs (AMD EPYC).", "Together these used 8.5 vCPU-minutes."]}}